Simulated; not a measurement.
{"fragment": "SiHCl3", "formula": "SiHCl3", "covered_by": "Ti*, 24 in the cell, or 17.6 a nm²", "face": "C54-TiSi₂(111)", "about": "Part of a network of reactions for the thermal atomic layer deposition of TiSi2 on itself. The slab was cut from the crystal at rev-vdW-DF2's lattice (a = 4.805, b = 8.267, c = 8.541 Å), and is 6.9 Å thick, with its lowest 42% of atoms held and Si outermost. In rev-vdW-DF2 it had the lowest surface energy of 26 endings of 9 low-index faces that aren't polar, each in its smallest cell, at chemical potentials midway between those of the film's equilibria with its two neighbouring solids. In rev-vdW-DF2's tests of this slab with Cl, CO and an adatom, a finer k-mesh than the energies' moved an energy of adsorption by up to 0.01 eV (1.1%), a wider cell (where the site was the same) by 0.006 eV (0.5%), and more held layers by 0.04 eV (3.5%), where the percentages are of those energies' mean size. The film is taken to be this form of the crystal, though it may grow in another, or be amorphous.", "method": "Plane-wave PAW DFT in our DFT code. rev-vdW-DF2 made the structures and vibrations, from starts that learned potentials proposed, and r²SCAN+rVV10, optB88-vdW and RPBE are single points on those structures. optB88-vdW is close kin to rev-vdW-DF2, so their agreement shows little. RPBE has no dispersion, so it binds large fragments too weakly, to the slab and to each other. A star marks what is adsorbed. Energies are electronic, with no zero-point energy unless they say so. PET-MAD ran with D3 dispersion. The slab is Ti24Si48, with its lowest 30 atoms held, in a cell of 1.36 nm² by 27.5 Å, with a dipole correction. Its k-mesh is 2×2 shifted for structures and 3×3 for energies, which are extrapolated from a Gaussian smearing of 0.2 eV. Each energy had a search for lower electronic states. rev-vdW-DF2's also tested for a magnet, and the other methods have spin only where it found one. In a bond or a structure the slab's atoms are marked (s) and the layer's (l), and z is from the slab's highest atom under the layer alone. Atoms count as bonded within 1.22 times the sum of their covalent radii plus 0.1 Å, and hollows of different stacking aren't told apart. The layer serves as the surface. Its atoms stay near their places in the lowest arrangement found in which all touch the slab, and none of the slab's moves by over about 1.8 Å. Each energy is taken against that layer alone. Whatever the equation names is added to the whole layer. Whether such a layer would form, or last at a process's temperature, isn't tested here.", "the_layer_alone_in_rev-vdW-DF2": {"copies_by_their_bonds": {"Ti to 2 Si": 6, "Ti to 1 Si": 6, "Ti to 4 Si and 2 Ti": 6, "Ti to 3 Si and 1 Ti": 6}, "contacts_of_bonding_length_between_copies": {"Ti–Ti": 78}, "it_rebuilds_the_face": "It moves atoms of the slab by up to about 0.9 Å."}, "known_errors": ["Against 9 binding energies of H, O and small molecules on Ru, Rh and Ir, derived from measurements, the mean absolute error was 0.33 eV (29% of the mean size) in rev-vdW-DF2, 0.49 (43%) in r²SCAN+rVV10, 0.33 (29%) in optB88-vdW and 0.29 (25%) in RPBE. In rev-vdW-DF2, all of them were too strong. RPBE's error is mostly that of NH₃ and two alkanes, which it binds too weakly or not at all. In rev-vdW-DF2, 7 differences between them of over 0.2 eV (0.61 on average) were 25% off, and 100% had the right sign. So rev-vdW-DF2 missed our pass mark (0.2 eV and 25%, with differences under 50% off and 85% right in sign). Trends between faces are barely tested. No measured case had a halogen, a precursor or a large ligand, or was on Mo or a compound.", "That check is of clean faces. Among spectators only two values were checked, water's binding among O on Ru and CO's barrier to burning among O on Rh (with 0.44 of a layer, against the measured 0.5), and the mean absolute error was 0.18 eV (20% of the mean size) in rev-vdW-DF2, 0.33 (37%) in r²SCAN+rVV10, 0.18 (21%) in optB88-vdW and 0.27 (30%) in RPBE. These are too few for a pass.", "A lower arrangement may exist. A fragment that is no step's reactant has seldom had such a start.", "Of 161 random states and tops on covered faces, a search twice as long from another seed found one lower by over 0.1 eV for 29 (18%), by 1.12 eV at most, and only a higher one for 25. It found one for 1 of the 2 that had none.", "In 14 random cases with no spin in the narrower cells, VASP's r²SCAN+rVV10 gave the saddles' heights over their two ends within 0.008 eV of this program's on average (1.0% of their mean size), and 0.04 eV at worst."], "search": "The learned potential PET-MAD relaxed 112 starts, and then 64 changes to the lowest. The starts brought the free molecule down onto the layer, so a lower form may lie behind a barrier. Another learned potential relaxed the lowest again, with more starts. DFT relaxed 5 of the proposed structures.", "outcome": "No minimum was found in which it and the layer both stay whole. In rev-vdW-DF2 the lowest of the starts that broke gave 3 Cl* + H* + Si*.", "run_times": ["a search for a fragment's layers with the learned potential PET-MAD (104 atoms): 3,936 s on 16 vCPUs (AMD EPYC).", "anneals by molecular dynamics, and relaxations with a learned potential, and not DFT (96 atoms): 111 s on one shared H100.", "relaxations with a learned potential, and not DFT, 2 runs (96 to 101 atoms): 1 to 18 s each on one shared H100.", "rev-vdW-DF2 relaxation of a slab in our DFT code, 9 runs (96 to 101 atoms): 233 to 4,690 s each on 16 vCPUs (AMD EPYC, Intel Xeon).", "rev-vdW-DF2 single point on a slab in our DFT code, with a search for lower electronic states, 3 runs (96 atoms): 186 to 1,286 s each on 16 vCPUs (AMD EPYC).", "a search for a fragment's poses with the learned potential PET-MAD (101 atoms): 835 s on 16 vCPUs (Intel Xeon).", "r²SCAN+rVV10 single point on a slab in our DFT code, with a search for lower electronic states (96 atoms): 538 s on 16 vCPUs (AMD EPYC).", "optB88-vdW single point on a slab in our DFT code, with a search for lower electronic states (96 atoms): 367 s on 16 vCPUs (AMD EPYC).", "RPBE single point on a slab in our DFT code, with a search for lower electronic states (96 atoms): 251 s on 16 vCPUs (AMD EPYC)."]}